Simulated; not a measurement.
{"formula": "Pr2ReO5", "space_group": "I4/m", "property": "orbital make-up of the electronic states", "method": {"name": "r²SCAN, with Löwdin's projections of the states", "program": "our DFT code", "known_error": "In our tests on 61 crystals, our DFT code and VASP agreed within 0.05 eV on a centre and 1 point on a share nine times in ten, but another choice of orbitals often changes a share by 10 to 60% of itself, and typically moves a centre by 0.1 eV, or by 0.3 for an early metal's d and 0.7 for a metal's p."}, "notes": ["Our DFT code projects the states on free atoms' orbitals, made orthogonal by Löwdin's method, and our own script averages over energy, so counts and shares are approximate.", "A shell's centre is the mean energy of the middle 80% of its filled states, over all its element's atoms, and its marks are the means around their 10% and 90% points. Its count includes its share of the bonds, so a formally empty shell has one too.", "What a shell has below the lowest energy that is counted, as in the 2s bands of N, O and F, is left out, so its count can be short.", "Energies are from the valence-band top, and states are counted down to −12 eV. A shell may have gaps between its marks, so its centre is a mean and needn't be a level. Weight in a distant band can pull a mark far out, and the centre too.", "The shares of the highest filled and the lowest empty state are means over any states that are degenerate with them. Those within 0.3 eV can differ, since a flatter band nearby can outweigh that state.", "The rest of the states lies in shells that aren't named, such as most elements' outer s, or in no orbital, as between the atoms. Most metals' empty p shells aren't projected on, so their neighbours' counts and shares take in part of that weight.", "The d shell of Pr is wide enough to take in part of the neighbours' states, so its weight in the filled states can be too high.", "These states are calculated without spin–orbit coupling, which would split Re 5d.", "The remaining notes are on the crystal's structure and ground state.", "Pr is calculated as trivalent, with its 4f electrons held in the core, so their moment and levels are left out. Its PAW file is pslibrary's, regenerated with an added f projector that was set by agreement with VASP.", "Pr's filled 4f level can really lie above the anions' bands, and narrow the gap greatly.", "The gap in r²SCAN is typically 20 to 30% too narrow, by our tests.", "With spin–orbit coupling a gap in r²SCAN is usually too narrow, so it needn't be nearer the real one than the gap without.", "The ground state's values with spin–orbit coupling are our DFT code's without it, plus the changes that VASP finds in r²SCAN, since our DFT code can't add it with our PAW files that hold 4f electrons in the core."], "caution": "The crystal's structure or ground state is in some doubt; see the notes after the results.", "values": {"filled_shells": {"Pr 5d": {"electrons_per_atom": 1.2, "centre_eV": -3.74, "lower_mark_eV": -5.7, "upper_mark_eV": -2.1}, "Re 5d": {"electrons_per_atom": 4.6, "centre_eV": -4.35, "lower_mark_eV": -5.9, "upper_mark_eV": -0.2}, "O 2p": {"electrons_per_atom": 4.9, "centre_eV": -3.32, "lower_mark_eV": -5.7, "upper_mark_eV": -1.7}}, "shares_within_0.3_eV_of_the_valence_band_top_percent": {"O 2p": 51, "Re 5d": 43, "Pr 5d": 3, "the rest": 4}, "shares_within_0.3_eV_of_the_conduction_band_bottom_percent": {"Re 5d": 60, "O 2p": 29, "Pr 5d": 8, "the rest": 3}, "shares_of_the_highest_filled_state_percent": {"O 2p": 53, "Re 5d": 42, "Pr 5d": 2, "the rest": 4}, "shares_of_the_lowest_empty_state_percent": {"Re 5d": 58, "O 2p": 22, "Pr 5d": 17, "the rest": 3}}, "structure": {"cell": {"a": 8.894, "c": 5.965}, "sites": [["Pr", "8h", 0.1055, 0.3189, 0], ["Re", "4e", 0, 0, 0.3126], ["O", "4d", 0, 0.5, 0.25], ["O", "16i", 0.0952, 0.8119, 0.243]], "relaxed_in": "r²SCAN", "starting_structure": "a guess, made by putting other elements into another crystal's structure, and relaxing or resizing it with learned potentials"}, "ground_state": {"method": "r²SCAN", "program": "our DFT code", "energy_above_hull_meV_per_atom": 0, "magnetic_order_without_4f_moments": "none"}, "notes_on_the_results": {"notes": ["The remaining notes are on the crystal's structure and ground state.", "The ground state's band edges weren't searched for again with spin–orbit coupling, so its gap with that may be too wide."]}, "run_times": {"this_property": ["Our DFT code, r²SCAN single point with density of states (16 atoms, 5×5×5 k-mesh, 11×11×11 k-mesh for the density of states): 25 s on 16 vCPUs (Intel Xeon)."]}}